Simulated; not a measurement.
{"capacitor": "A film of polar (Pca2₁) ZrO₂ (001), 8 cation planes thick, at the polar bulk's lattice, between NiAl(110) electrodes", "model": "It's a periodic stack at 0 K, which starts as one domain with abrupt, coherent interfaces, though the search may move their outermost anions. One slab of the electrode joins the film's top to the next image's bottom, which shorts the capacitor. The cell's area is 80.0 Å², each plane has 6 of the film's cations, and the electrodes are strained onto it. Unless a change is named, the film starts stoichiometric, with each face ending in half of a plane of O, one for each outermost cation. Polarisation is counted from the cubic fluorite's, with every O kept between its two planes of cations.", "method": "Plane-wave PAW DFT in VASP 6.6.1 at 520 eV, with 2 irreducible k-points, Gaussian smearing of 0.15 eV and no spin. For each face the learned potential PET-MAD proposed structures, from a basin-hopping search of the registry and the outermost atoms' places, at one orientation of the electrode. Where it found several low ones, they were ranked by three DFT steps each, in a film of 6 cation planes whose middle was held as in the bulk. The whole stack's atoms and its third cell vector were then relaxed in r²SCAN+rVV10, with PET-MAD proposing the steps. Every other method is a single point on that structure. A barrier is the distance from the Fermi level to the film's band edge, extrapolated to its outermost cations along the straight line of the electrostatic potential at its middle's atoms, whose slope is the field. In a polar (001) fluorite that line is fitted with a tail from each face, which falls to 31% a plane, so its field is the one that the middle would have without the faces' distortions. r²SCAN+rVV10's edges are those of a crystal that repeats the film's middle, on a Γ-centred mesh and without spin–orbit coupling. Each other method's edges are those, moved by its difference from r²SCAN+rVV10 in the bulk. r²SCAN+rVV10, PBEsol, LDA and RPBE, whose gaps are too small, are each self-consistent in the whole stack. The values with HSE06's edges keep r²SCAN+rVV10's potential and Fermi level in the stack. The polarisation is the Berry phase of the crystal that repeats the middle, and the displacement field adds the electrons' response to the film's field, by PBEsol's optical permittivity. A layer's offset is null where it lacks a fifth or more of the bulk's anions. A contact is a pair within 1.2 times the sum of its covalent radii, and isn't a bond where anions lie between two metals.", "known_errors": "These ideal interfaces miss our marks against measured ones, which are rough, oxidised and full of defects. Our 52 barriers with HSE06's edges are a mean of 0.6 eV (28%) off, counting three that we couldn't calculate as wholly wrong, and their changes between electrodes 0.47 eV (94%), with 71% of signs right. In GaN the Fermi level always came out too near the valence band, by up to 1.2 eV. In our own tests, HSE06 in the whole stack differed from its edges alone by a mean of 0.15 eV, and by up to 0.7 (25%). An electrode twice as thick moved two stacks' barriers by up to 0.07 eV (3%), and Quantum ESPRESSO matched VASP's PBEsol barriers to a mean of 0.01 eV (under 1%). The barriers' changes on switching also miss our mark. Eight are a mean of 0.7 eV (130%) from measured ones, which is worse than guessing no change. SrRuO₃'s screening length on BaTiO₃ is 2.1 and 3.4 times two measured ones. An electrode twice as thick moved two stacks' changes by 0.05 eV (14 and 10%). Faces of nearly the same energy can have very different barriers, and the search can miss a lower one. Between HfO₂, Hf₀.₅Zr₀.₅O₂ and ZrO₂ on one electrode, beyond the usual shift between those films, 30% of the barriers differed by over 0.25 eV (14% of their mean), and the worst by 2.5 eV, which can reverse the change on switching. So such a difference may come from the face that was found, and not from the film or electrode.", "numerical_checks": "The relaxation took 6 DFT points, and left a largest force of 0.021 eV/Å. With the faces' tails fitted, r²SCAN+rVV10's voltage across the film, as the top's barrier less the bottom's, is -0.25 V, where a plain line gives -0.41. A single point with spin ended with no moment over 0.05 µB. A finer k-mesh moves PBEsol's barriers by up to 0.014 eV (0.4% of its gap), and the voltage across the film from -0.198 to -0.206 V (by 4%).", "doubts": ["The electrode is strained by up to 7.8%.", "Some of these results are doubtful; see the notes after them."], "the_film's_bulk": {"lattice": "stress-free", "atoms_in_its_cell": 12, "that_cell's_r²SCAN+rVV10_edges_A": [5.269, 5.059, 5.081], "angles_deg": [90.0, 90.0, 90.0], "gaps_eV": {"r²SCAN+rVV10": 4.39, "PBEsol": 3.83, "LDA": 3.79, "RPBE": 3.93, "TASK": 5.1, "HSE06": 5.53}, "the_polar_phase's_r²SCAN+rVV10_polarisation_across_the_film_uC_per_cm2": 54.3, "its_PBEsol_optical_permittivity": 5.43}, "the_electrodes": {"crystal": "CsCl-type NiAl", "face": "NiAl(110)", "r²SCAN+rVV10_bulk_a_b_c_A": [2.857, 2.857, 2.857], "principal_strains_to_fit_the_film_percent": [-6.1, -7.8], "atomic_planes": 5, "atoms_in_its_first_plane": {"Al": 8, "Ni": 8}}, "on_switching": {"about": "The downward state is the upward one inverted. Each polarity has its own lowest interfaces, so these include any change in their bonding or registry, which a real electrode may not follow. The effective screening length is ε₀ times the barrier's change over the displacement field's, and is negative where that bonding outweighs the imperfect screening.", "either_electrode": {"electron_barrier_with_the_polarisation_pointing_away_less_towards_it_eV": {"r²SCAN+rVV10": 0.25, "PBEsol": 0.2, "LDA": 0.18, "RPBE": 0.19, "the_methods_agree_in_sign": "yes", "PBEsol_on_a_finer_k-mesh": 0.21}, "r²SCAN+rVV10_effective_screening_length_A": 0.022}}, "polarised_upwards": {"outcome": "It stays polar, with 95% of the bulk's polarisation across its middle.", "between_the_outermost_cation_planes_A": 17.68, "barriers_at_the_bottom_and_top_eV": {"HSE06's edges on r²SCAN+rVV10's line-up": {"for_electrons": [1.83, 1.59], "for_holes": [3.73, 3.98]}, "r²SCAN+rVV10": {"for_electrons": [1.42, 1.18], "for_holes": [3.01, 3.25]}, "PBEsol": {"for_electrons": [1.18, 0.99], "for_holes": [2.68, 2.88]}, "LDA": {"for_electrons": [1.11, 0.94], "for_holes": [2.71, 2.89]}, "RPBE": {"for_electrons": [1.23, 1.04], "for_holes": [2.74, 2.93]}, "PBEsol_on_a_finer_k-mesh": {"for_electrons": [1.18, 0.97], "for_holes": [2.69, 2.89]}}, "upward_field_in_the_film_MV_per_cm": {"r²SCAN+rVV10": -1.4, "PBEsol": -1.1, "LDA": -1.0, "RPBE": -1.1}, "r²SCAN+rVV10_in_the_middle": {"upward_polarisation_of_its_structure_at_no_field_uC_per_cm2": 51.8, "upward_displacement_field_uC_per_cm2": 51.1, "strain_across_the_film_percent": -0.1}, "r²SCAN+rVV10_cation_planes_from_the_bottom": {"height_A": [0.0, 2.57, 5.12, 7.66, 10.2, 12.74, 15.25, 17.68], "cations'_offset_above_their_layer's_anions_A": [null, 0.27, 0.28, 0.28, 0.28, 0.29, 0.29, null], "that_offset_in_the_bulk_A": [0.29, 0.29, 0.29, 0.29, 0.29, 0.29, 0.29, 0.29], "states_at_the_Fermi_level_per_eV_and_cation": [0.03, 0.0014, 0.00013, 1.4e-05, 6.7e-05, 0.00089, 0.0092, 0.17], "cations'_mean_Bader_charge_e": [2.61, 2.68, 2.68, 2.68, 2.68, 2.68, 2.67, 2.36]}, "r²SCAN+rVV10_interfaces": {"bottom": {"outermost_cations_to_the_electrode's_first_plane_A": 3.51, "that_plane's_buckling_A": 1.5, "outermost_non-metals'_heights_beyond_those_cations_A": {"O": [1.12, 1.15, 1.25, 1.26, 1.35, 1.37]}, "contacts_from_the_film_to_the_electrode": [{"pair": "O–Al", "per_nm2": 7.5, "shortest_and_mean_A": [1.77, 1.8]}, {"pair": "Zr–Al", "per_nm2": 12.5, "shortest_and_mean_A": [3.26, 3.4]}, {"pair": "Zr–Ni", "per_nm2": 1.3, "shortest_and_mean_A": [3.34, 3.34]}], "Bader_charge_of_the_electrode's_nearer_half_e_per_nm2": 5.62, "outermost_non-metals'_mean_Bader_charges_e": {"O": -1.47}, "search": "PET-MAD relaxed 192 structures, and DFT tried 4. In J/m² over the chosen one they had 0.99, 1.23, 0.00, 0.26 in r²SCAN+rVV10, roughly, and -0.01, -0.00, 0.00, 0.04 on PET-MAD."}, "top": {"outermost_cations_to_the_electrode's_first_plane_A": 2.65, "that_plane's_buckling_A": 1.79, "outermost_non-metals'_heights_beyond_those_cations_A": {"O": [-0.09, 0.18, 0.29, 0.34, 1.45, 1.61]}, "contacts_from_the_film_to_the_electrode": [{"pair": "O–Al", "per_nm2": 8.8, "shortest_and_mean_A": [1.83, 1.89]}, {"pair": "O–Ni", "per_nm2": 1.3, "shortest_and_mean_A": [2.23, 2.23]}, {"pair": "Zr–Ni", "per_nm2": 12.5, "shortest_and_mean_A": [2.6, 3.05]}, {"pair": "Zr–Al", "per_nm2": 17.5, "shortest_and_mean_A": [2.77, 3.1]}], "the_film_is_reconstructed_here": "Its atoms under the outermost cations lie up to 0.8 Å from the bulk's sites.", "Bader_charge_of_the_electrode's_nearer_half_e_per_nm2": -0.99, "outermost_non-metals'_mean_Bader_charges_e": {"O": -1.47}, "search": "PET-MAD relaxed 192 structures, and DFT tried 4. In J/m² over the chosen one they had 1.11, 0.05, 0.00, 0.64 in r²SCAN+rVV10, roughly, and -0.01, -0.01, 0.00, 0.02 on PET-MAD."}}, "r²SCAN+rVV10_structure": {"formula": "O96Zr48Al40Ni40", "cell_A": [[5.269, 0.0, 0.0], [0.0, 15.177, 0.0], [-1.377, -7.295, 33.404]], "only_these_atoms_are_printed": "those from 0.7 Å inside the outermost cations' planes to 3.7 Å outside", "atoms_x_y_z_A": "Ni 4.94 10.94 -3.70; Ni 2.54 10.97 -3.63; Al 3.73 4.64 -3.40; Ni 2.39 6.66 -3.17; Ni 5.07 6.64 -3.17; Al 1.06 0.92 -3.15; Al 3.70 1.14 -3.15; Al 3.73 13.06 -2.99; Al 1.09 4.50 -2.94; Al 1.11 8.95 -2.93; Al 3.74 8.81 -2.89; O 3.63 1.40 -1.37; O 1.02 0.72 -1.35; O 3.70 13.63 -1.26; O 1.07 3.81 -1.25; O 1.19 8.97 -1.15; O 3.81 8.95 -1.12; Zr 2.02 2.18 -0.22; Zr 4.67 0.12 -0.14; Zr 2.56 7.75 -0.01; Zr 5.24 4.97 0.09; Zr 5.19 9.88 0.13; Zr 2.59 12.66 0.16; O 3.43 5.99 0.56; O 0.76 11.68 0.57; Zr 2.65 0.03 17.47; Zr 0.10 12.72 17.52; O 2.01 6.95 17.59; Zr 0.01 2.56 17.67; Zr 2.77 9.99 17.68; Zr 0.19 7.78 17.86; O 2.08 11.92 17.87; Zr 2.68 5.10 17.88; O 4.70 10.86 17.97; O 4.62 5.94 18.02; O 1.26 9.28 19.14; O 3.84 8.89 19.29; Al 2.32 12.59 19.55; Ni 1.02 14.68 19.69; Al 5.04 10.22 19.71; Ni 3.63 14.65 19.81; Al 4.98 5.50 19.83; Ni 1.01 3.50 20.04; Al 2.32 1.50 20.08; Ni 3.64 3.50 20.09; Al 4.95 1.44 20.25; Al 4.95 12.81 20.26; Al 2.37 9.31 20.67; Al 2.34 5.44 20.86; Ni 3.74 7.35 20.91; Ni 0.94 7.31 20.93; Ni 3.52 11.36 21.28; Ni 1.09 11.40 21.34"}}, "notes_on_the_results": {"doubts": ["In this stack, the bottom electrode's planes 1, 2 and 3, counted from the film, rearranged, with atoms up to 0.8 Å (rms) from its crystal's sites.", "In this stack, the top electrode's planes 1, 2 and 3, counted from the film, rearranged, with atoms up to 0.8 Å (rms) from its crystal's sites."]}, "run_times": ["r²SCAN+rVV10 relaxation of the film's bulk crystal in VASP (12 atoms): 608 s on 32 vCPUs (AMD EPYC).", "r²SCAN+rVV10, PBEsol, LDA, RPBE, TASK band edges of the film's bulk crystal in VASP (12 atoms): 92 s on 32 vCPUs (AMD EPYC).", "HSE06 band edges of the film's bulk crystal in VASP (12 atoms): 2,387 s on 32 vCPUs (AMD EPYC).", "r²SCAN+rVV10 Berry phases and PBEsol optical permittivity of the film's bulk crystal in VASP (12 atoms): 736 s on 32 vCPUs (AMD EPYC).", "r²SCAN+rVV10 relaxation of an electrode's bulk crystal in VASP (2 atoms): 205 s on 16 vCPUs (AMD EPYC).", "search for an interface's structure with the learned potential PET-MAD, 2 runs (152 atoms): 628 to 1,070 s each on 32 vCPUs (AMD EPYC, Intel Xeon).", "first relaxation of a capacitor with the learned potential PET-MAD, 8 runs (188 to 224 atoms): 36 to 65 s each on 8 vCPUs (AMD EPYC, Intel Xeon).", "r²SCAN+rVV10 relaxation of a capacitor in VASP, with steps from PET-MAD, 8 runs (188 to 224 atoms): 2,199 to 5,905 s each on 32 vCPUs (AMD EPYC).", "r²SCAN+rVV10 single point of a capacitor in VASP, with Bader charges by critic2 (224 atoms): 1,745 s on 32 vCPUs (AMD EPYC).", "PBEsol, LDA, RPBE single points of a capacitor in VASP (224 atoms): 2,314 s on 32 vCPUs (AMD EPYC).", "PBEsol single point of a capacitor in VASP (224 atoms): 1,904 s on 32 vCPUs (AMD EPYC).", "r²SCAN+rVV10 single point of a capacitor with spin in VASP (224 atoms): 5,100 s on 32 vCPUs (AMD EPYC).", "single points of a capacitor in VASP, with no result: 3,252 s on 32 vCPUs (AMD EPYC).", "r²SCAN+rVV10 band edges and Berry phase of a crystal that repeats the film's middle in VASP (12 atoms): 88 s on 32 vCPUs (AMD EPYC)."]}